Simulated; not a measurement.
{"material": "A free film of antipolar orthorhombic (Pbca) HfO2 with (100) faces, 6 layers of cations thick, at its crystal's own lattice, with 1 × (O added as a peroxide) on each face of the cell", "series": ["A free film of antipolar orthorhombic (Pbca) HfO2 with (100) faces, 6 layers of cations thick, at its crystal's own lattice, with both faces ended alike. What changes is the ending.", "A free film of HfO2 with faces that come from the fluorite cube's {100}, 6 layers of cations thick, at its crystal's own lattice, with 1 × (O added as a peroxide) on each face of the cell. What changes is the phase and its face.", "A free film of a compound in the phase antipolar orthorhombic (Pbca) with (100) faces, 6 layers of cations thick, at its crystal's own lattice, with 1 × (O added as a peroxide) on each face of the cell. What changes is the compound.", "A free film of antipolar orthorhombic (Pbca) HfO2 with (100) faces, 6 layers of cations thick, at its crystal's own lattice, with n × (O added as a peroxide) on each face of the cell. What changes is the number n."], "method": "Plane-wave PAW DFT in VASP 6.6.1, with static nuclei and a 600 eV cutoff, on a neutral periodic film of Hf12O26 with 14 Å of vacuum and a dipole correction. It was cut from the crystal's r²SCAN+rVV10 structure (indexed on a cell of 9.976, 5.215 and 5.042 Å at 90.0°, 90.0° and 90.0°), with a face of 5.042 × 5.215 Å at 90.0°. Energies are on a 2×2 k-mesh that is shifted off Γ. Levels are on a 2×2 one with Γ, which can miss a band's edge, and so are HSE06's energies, as differences from r²SCAN+rVV10's. One-shot HSE06 is HSE06's energy and levels on r²SCAN+rVV10's orbitals, without self-consistency. There is no vibrational energy, substrate or electrode. The learned potential PET-MAD, with an electrostatic term of ours, relaxed 517 arrangements of a face on 2 cuts of the crystal, with the inside held, and then 64 whole films. With its steps, r²SCAN+rVV10 relaxed 6 structures, and this is the lowest that keeps the phase. The others ended +0.00, +0.03, +0.13, +0.15 and +0.17 eV from it. No larger cell was searched, and no other phase unless the film fell into it. Every atom was free, with no symmetry. The other functionals' values are single points on that structure and on its crystal's. By our own marks, a film keeps its phase if at most a twentieth of its middle layers' bonds break, as few are new, and as vectors they lie within 0.35 Å of the crystal's on average. A bond that moves by over 1.2 Å counts as broken.", "known_errors": ["We have no measured energy for this sort of ending.", "The crystals' ionisation energies in HSE06, one-shot or self-consistent, against 9 from photoemission on oxides and GaN: 7% off on average (our mark is 10%), and 3 are too large in size; the changes between them are 71% off (mark 50%), and 24 of 27 go the right way. This missed our marks.", "A search with twice the effort, from another seed, found a lower form, by over 0.02 J/m², in 3 of 34 films with an ending or moved ions that keep their phase. The largest gain was 0.09 J/m², or 8% of their mean surface energy.", "The records give the forms so found, but a film with no such start may have missed as much.", "In PBEsol, Quantum ESPRESSO's energies for each area differ from VASP's by 1.1% on average, in 82 of our bare films.", "On average over the 348 of our bare HfO2 films that had both, one-shot HSE06 differs from self-consistent HSE06 by 0.3% in the energy for each area, +0.05 eV (+0.6%) in the ionisation energy and +0.13 eV (+2.5%) in the gap.", "Another code, our DFT code, with its own PAW files, puts the polar, antipolar and tetragonal crystals' r²SCAN+rVV10 energies over the monoclinic's within 2.1 meV per cation of VASP's, and within 3.5%."], "doubts": ["Some of these results are doubtful; see the notes after them."], "thickness_at_the_crystal's_density_nm": 1.5, "r²SCAN+rVV10_phase": "Of the 40 bonds that its middle has as cut, it has broken 0, and it has made 0 new. As vectors they lie 0.10 Å from the crystal's. The coordination there is 6.9. So it keeps its phase.", "energies": {"about": "The film's energy over that of its crystal and the gases, for the area of its two faces, so it's their mean. The cell takes up 1 O2, as free molecules at 0 K.", "surface_energy_J_per_m2": {"r²SCAN+rVV10": 2.395, "r²SCAN": 2.168, "PBEsol": 2.002, "LDA": 2.144, "one-shot HSE06": 2.107, "HSE06": 2.099, "spread_as_percent_of_the_main_value": 16}, "the_compound's_usual_phase": "monoclinic (P2₁/c)", "the_film's_energy_over_that_phase's_crystal_and_the_gases_meV_per_cation": {"r²SCAN+rVV10": 679.0, "r²SCAN": 637.1, "PBEsol": 590.0, "LDA": 615.5, "one-shot HSE06": 633.3, "HSE06": 631.8}, "its_own_crystal's_part_of_that_meV_per_cation": {"r²SCAN+rVV10": 24.0, "r²SCAN": 44.1, "PBEsol": 42.3, "LDA": 28.9, "one-shot HSE06": 56.9, "HSE06": 57.8}, "coverage": "3.80 × (O added as a peroxide) per nm²", "energy_of_the_change_from_the_bare_film_eV": {"for": "each (O added as a peroxide)", "r²SCAN+rVV10": 0.039, "r²SCAN": 0.092, "PBEsol": 0.088, "LDA": -0.039, "one-shot HSE06": 0.245, "HSE06": 0.242, "methods_agree_on_the_sign": "no"}}, "r²SCAN+rVV10_stress": {"about": "The film's stress beyond its crystal's, as the mean of its two faces. It's positive where a face would shrink, and x is along the cell's first axis.", "surface_stress_N_per_m": {"xx": 3.84, "yy": 3.68, "xy": 0.01}}, "levels_eV": {"the_top's_vacuum_over_the_bottom's": {"r²SCAN+rVV10": 0.0, "r²SCAN": 0.0, "PBEsol": 0.0, "LDA": 0.0, "HSE06": 0.0}, "about_the_edges": "Against the vacuum beside each face. The film's own edges are its last filled and first empty levels, wherever in the film they lie. The crystal's edges are those of the bulk, placed by the mean potential at the middle layers' cations, so they leave out surface states and confinement.", "the_film's_own_edges": {"r²SCAN+rVV10": {"top": {"ionisation_energy": 7.31, "electron_affinity": 3.01}, "bottom": {"ionisation_energy": 7.31, "electron_affinity": 3.01}, "gap": 4.3}, "one-shot HSE06": {"top": {"ionisation_energy": 8.21, "electron_affinity": 2.51}, "bottom": {"ionisation_energy": 8.21, "electron_affinity": 2.51}, "gap": 5.71}, "HSE06": {"top": {"ionisation_energy": 8.19, "electron_affinity": 2.61}, "bottom": {"ionisation_energy": 8.19, "electron_affinity": 2.61}, "gap": 5.58}}, "the_crystal's_edges": {"r²SCAN+rVV10": {"top": {"ionisation_energy": 7.94, "electron_affinity": 3.02}, "bottom": {"ionisation_energy": 7.94, "electron_affinity": 3.02}, "gap": 4.92}, "one-shot HSE06": {"top": {"ionisation_energy": 8.7, "electron_affinity": 2.52}, "bottom": {"ionisation_energy": 8.7, "electron_affinity": 2.52}, "gap": 6.18}, "HSE06": {"top": {"ionisation_energy": 8.72, "electron_affinity": 2.63}, "bottom": {"ionisation_energy": 8.71, "electron_affinity": 2.63}, "gap": 6.09}}, "change_in_the_crystal's_ionisation_energy_from_the_bare_film_as_the_faces'_mean": {"r²SCAN+rVV10": -0.04, "one-shot HSE06": -0.04, "HSE06": -0.02, "methods_agree_on_the_sign": "too close to tell"}, "a_triplet's_energy_over_this_state_in_r²SCAN+rVV10": "about 3.8. "}, "r²SCAN+rVV10_structure": {"about": "Coordinations are Hoppe's effective ones, with their weighted bond lengths. An anion's charge is Bader's, with its hydrogens'. A face's anions are those down to 1.2 Å under its outer layer of cations.", "space_group_within_0.05_A": "P2_1", "its_cut_leaves_two_like_faces": true, "the_crystal": {"coordination": 6.9, "bond_A": 2.132, "bader_charge_e": 2.66, "anions": ["8 O on 3 cations at 2.10 Å, -1.32 e", "8 O on 4 cations at 2.17 Å, -1.34 e"]}, "layers_of_cations_from_the_top": {"coordination": [6.0, 6.2, 6.9, 6.9, 6.2, 6.0], "bond_A": [2.117, 2.108, 2.131, 2.131, 2.108, 2.116], "bader_charge_e": [2.62, 2.66, 2.66, 2.66, 2.66, 2.62]}, "spacings_between_them_A": [2.551, 2.679, 2.31, 2.679, 2.551], "their_changes_from_the_crystal's_percent": [10.9, -0.3, 0.4, -0.3, 10.9], "each_face's_anions_and_any_foreign_ones_inside": {"top": ["1 O on 2 cations at 2.03 Å, -1.25 e", "1 O on 3 cations at 2.09 Å, -1.31 e", "1 O on 4 cations at 2.19 Å, -1.34 e", "2 O of a peroxide on 2 cations at 2.21 Å, -0.69 e"], "bottom": ["1 O on 2 cations at 2.03 Å, -1.25 e", "1 O on 3 cations at 2.09 Å, -1.31 e", "1 O on 4 cations at 2.19 Å, -1.34 e", "2 O of a peroxide on 2 cations at 2.21 Å, -0.69 e"]}, "cell_A": [[5.042, 0.0, 0.0], [0.0, 5.215, 0.0], [0.0, 0.0, 29.0]], "fractional_positions": {"O": "0.1407 0.7596 0.7581; 0.9253 0.5601 0.7573; 0.5324 0.1833 0.7475; 0.0168 0.1576 0.6878; 0.5144 0.7431 0.6853; 0.0256 0.6606 0.6708; 0.4739 0.2623 0.6581; 0.8712 0.8900 0.6016; 0.3896 0.6501 0.5968; 0.8922 0.3711 0.5747; 0.3746 0.1315 0.5719; 0.0030 0.7619 0.5087; 0.5077 0.7401 0.5066; 0.9977 0.2400 0.4934; 0.5025 0.2619 0.4913; 0.1309 0.6314 0.4281; 0.6133 0.8710 0.4253; 0.1160 0.1501 0.4032; 0.6344 0.3899 0.3984; 0.0316 0.7622 0.3419; 0.4800 0.1606 0.3292; 0.9913 0.2430 0.3147; 0.4889 0.6576 0.3122; 0.9734 0.6833 0.2525; 0.5806 0.0602 0.2427; 0.3652 0.2595 0.2419", "Hf": "0.7916 0.9202 0.7250; 0.2756 0.4323 0.7154; 0.2404 0.9575 0.6340; 0.7266 0.5264 0.6304; 0.7444 0.0333 0.5407; 0.2512 0.4642 0.5390; 0.2543 0.9643 0.4610; 0.7611 0.5334 0.4593; 0.7790 0.0264 0.3696; 0.2653 0.4575 0.3660; 0.2301 0.9323 0.2847; 0.7143 0.4204 0.2750"}}, "notes_on_the_results": {"doubts": ["The bare film that its change counts from is only metastable, 0.37 J/m² over one that has left the phase, in r²SCAN+rVV10."]}, "run_times": ["a crystal's r²SCAN+rVV10 relaxation in VASP, with steps from PET-MAD, 2 runs (12 to 24 atoms): 473 to 482 s each on 16 vCPUs (AMD EPYC).", "a search of the faces with the learned potential PET-MAD, 7 runs (36 to 38 atoms): 75 to 278 s each on 16 vCPUs (AMD EPYC, Intel Xeon).", "a film's r²SCAN+rVV10 relaxation in VASP, with steps from PET-MAD, 13 runs (36 to 38 atoms): 342 to 1,116 s each on 16 vCPUs (AMD EPYC, Intel Xeon).", "relaxations with the learned potential PET-MAD, 9 runs (36 to 38 atoms): 14 to 121 s each on 8 vCPUs (AMD EPYC, Intel Xeon).", "a film's single points in VASP, in r²SCAN+rVV10, r²SCAN, PBEsol and the LDA, with Bader's charges by critic2, 2 runs (36 to 38 atoms): 479 to 494 s each on 16 vCPUs (AMD EPYC, Intel Xeon).", "a film's r²SCAN+rVV10 single point in VASP, as a triplet (38 atoms): 1,513 s on 16 vCPUs (AMD EPYC).", "a film's one-shot HSE06 single point in VASP, after one in r²SCAN+rVV10, 2 runs (36 to 38 atoms): 306 to 462 s each on 16 vCPUs (AMD EPYC).", "a film's HSE06 single point in VASP, after one in r²SCAN+rVV10, 2 runs (36 to 38 atoms): 1,150 to 1,934 s each on 32 vCPUs (AMD EPYC, Intel Xeon).", "a crystal's single points in VASP, in r²SCAN+rVV10, r²SCAN, PBEsol and the LDA, with Bader's charges by critic2 (24 atoms): 301 s on 8 vCPUs (AMD EPYC).", "a crystal's one-shot HSE06 single point in VASP, after one in r²SCAN+rVV10, 2 runs (24 atoms): 127 to 238 s each on 16 vCPUs (AMD EPYC, Intel Xeon).", "a crystal's HSE06 single point in VASP, after one in r²SCAN+rVV10, 3 runs (12 to 24 atoms): 583 to 3,796 s each on 32 vCPUs (AMD EPYC).", "a crystal's single points in VASP, in r²SCAN+rVV10, r²SCAN, PBEsol and the LDA, with Bader's charges by critic2, 2 runs (12 to 24 atoms): 176 to 325 s each on 16 vCPUs (AMD EPYC).", "a crystal's one-shot HSE06 single point in VASP, after one in r²SCAN+rVV10 (12 atoms): 135 s on 8 vCPUs (AMD EPYC).", "a molecule's r²SCAN+rVV10 relaxation in VASP, with steps from PET-MAD, and its single points in the other functionals (2 atoms): 832 s on 16 vCPUs (AMD EPYC)."]}